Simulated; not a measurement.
{"formula": "LiBaB9O15", "space_group": "R-3c", "property": "relaxed structure and ground state", "method": {"name": "r²SCAN", "program": "dft", "in_general": "The crystal is relaxed with density functional theory in a plane-wave PAW code, using r²SCAN, a meta-GGA functional, with spin. DFT starts from a learned potential's guess (PET-MAD or PET-OMat) where that lies near the starting structure, and from the starting structure too where the guess goes far. A few collinear magnetic orders are tried wherever a moment survives, and the relaxation keeps the starting symmetry unless such an order lowers it. All this is at 0 K, for perfectly ordered crystals, without zero-point energy, spin–orbit coupling, a Hubbard U or long-range dispersion forces."}, "values": {"volume_Å3_per_atom": 11.5, "density_g_per_cm3": 2.67, "formation_energy_eV_per_atom": -2.704, "cohesive_energy_eV_per_atom": 6.63, "band_gap_eV": 6.23, "least_direct_gap_eV": 6.23, "magnetic_order": "none"}, "structure": {"cell": {"a": 11.019, "c": 17.066}, "sites": [["Li", "6a", 0, 0, 0.25], ["Ba", "6b", 0, 0, 0], ["B", "18e", 0.4309, 0, 0.25], ["B", "36f", 0.0652, 0.2688, 0.1888], ["O", "18e", 0.1725, 0, 0.25], ["O", "36f", 0.0158, 0.2686, 0.9723], ["O", "36f", 0.1056, 0.5513, 0.7936]], "relaxed_in": "r²SCAN", "starting_structure": "a measured one from the Crystallography Open Database", "before_relaxation": {"space_group": "R-3c", "cell": {"a": 10.964, "c": 17.033}, "sites": [["Li", "6a", 0, 0, 0.25], ["Ba", "6b", 0, 0, 0], ["B", "18e", 0.4306, 0, 0.25], ["B", "36f", 0.0646, 0.268, 0.1887], ["O", "18e", 0.1716, 0, 0.25], ["O", "36f", 0.016, 0.2688, 0.9725], ["O", "36f", 0.1067, 0.5514, 0.7933]]}}, "measured": ["The calculation began from the structure of COD 4336051 (Wu et al., Inorganic Chemistry, 2013, doi:10.1021/ic4015465)."], "notes_on_the_results": {"notes": ["Relaxed LiBaB₉O₁₅: space group R-3c, 52 atoms in the primitive cell, 11.50 Å³ per atom, 2.67 g/cm³", "Neighbours: Li has 3 O at 1.90 Å [LiO₃ trigonal plane]. Ba has 12 O (6 at 2.92 and 6 at 3.07 Å). B1 has 4 O (2 at 1.46 and 2 at 1.48 Å). B2 has 3 O (2 at 1.35 and 1 at 1.40 Å). O1 has 2 B at 1.40 Å (120° apart) and 1 Li at 1.90 Å. O2 and O3 have 2 B at 1.35 to 1.48 Å (119 to 122° apart) and 1 Ba at 2.92 to 3.07 Å.", "Formation energy: −2.704 eV per atom, from bcc Li (space group Im-3m), bcc Ba (space group Im-3m), α-rhombohedral B (space group R-3m) and O₂ molecules.", "Magnetism: no moments survive from a start with parallel spins.", "Band gap (r²SCAN): 6.23 eV, direct, at Γ."]}, "run_times": {"this_calculation": ["The learned potential PET-MAD, first guess at the structure, which DFT may not use (52 atoms): 15 s on 4 vCPUs (AMD EPYC).", "r²SCAN single point, 2 runs (52 atoms): 9 s (80 k-points) and 20 s (3×3×3 k-mesh, spin-polarised) on 16 vCPUs.", "r²SCAN relaxation (52 atoms, 3×3×3 k-mesh, 5 steps): 10 s on 16 vCPUs (AMD EPYC).", "r²SCAN single point with band energies, 2 runs (52 atoms, 3×3×3 k-mesh): 7 s (bands at 3 k-points) and 11 s (bands at 27 k-points) on 16 vCPUs (AMD EPYC).", "Together these used 16 vCPU-minutes."]}}